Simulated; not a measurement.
{"series": "Wet etching by HF, with 2 further water molecules: Si–NHSiH₃, with NH₂ or OH on the centre", "what_changes": "the number of OH groups on the centre", "about": "These values are gathered from the members' own records, and the series may have further members that aren't given here. A pair of members is compared in the methods that have both. The methods disagree on it if two put it in opposite orders, each by more than any stated margin, and it's otherwise too close to tell if one is within that margin. Signs are counted likewise. A percentage is null where the mean size is within the margin. Agreement between methods doesn't show that they're right.", "quantities": [{"quantity": "the free-energy barrier at 25 °C, in kJ/mol, as the largest rise from the separate reactants, their complex or an intermediate", "methods_and_checks": ["Each cluster is a free molecule, whose name gives the bond that breaks after a dash, or as atoms 1 and 2 of its SMILES, and one step's rate isn't a film's etch rate. The functionals' values are def2-TZVPD single points by PySCF 2.15.1, in SMD water unless another continuum is named, on B3LYP-D4's structures, which a learned potential proposed, and with B3LYP-D4's vibrations. Any CCSD(T) is Psi4 1.11's DLPNO, with MP2's correction to the basis limit and ωB97M-V's solvation. The separate reactants are the cluster alone, and the etchant with its waters, each at 1 mol/L but for water, which is pure. Every method's barrier is along the path whose top is the lowest found by ωB97M-V, though it may start from a minimum beside that path, and every method's highest free energy is on that same path, which needn't be the lowest by the other methods. These calculations missed their check against measurements. ωB97M-V's barriers are 13 kJ/mol (17%) off on average for molecules in water, and order 49 of 53 clearly different pairs rightly, but its differences are about as far off as the measured ones are large. Against films' etch rates it's 27 kJ/mol (30%) off for Si, Ge and their compounds, and 44 (54%) too low for metals' oxides. It orders only 24 of 35 clear pairs of films rightly, and wrongly makes nitride faster than silica in dilute HF, and Ge slower than Si in H₂O₂."]}, {"quantity": "the path's highest free energy above the separate reactants at 25 °C, in kJ/mol", "methods_and_checks": ["Each cluster is a free molecule, whose name gives the bond that breaks after a dash, or as atoms 1 and 2 of its SMILES, and one step's rate isn't a film's etch rate. The functionals' values are def2-TZVPD single points by PySCF 2.15.1, in SMD water unless another continuum is named, on B3LYP-D4's structures, which a learned potential proposed, and with B3LYP-D4's vibrations. Any CCSD(T) is Psi4 1.11's DLPNO, with MP2's correction to the basis limit and ωB97M-V's solvation. The separate reactants are the cluster alone, and the etchant with its waters, each at 1 mol/L but for water, which is pure. Every method's barrier is along the path whose top is the lowest found by ωB97M-V, though it may start from a minimum beside that path, and every method's highest free energy is on that same path, which needn't be the lowest by the other methods. These calculations missed their check against measurements. ωB97M-V's barriers are 13 kJ/mol (17%) off on average for molecules in water, and order 49 of 53 clearly different pairs rightly, but its differences are about as far off as the measured ones are large. Against films' etch rates it's 27 kJ/mol (30%) off for Si, Ge and their compounds, and 44 (54%) too low for metals' oxides. It orders only 24 of 35 clear pairs of films rightly, and wrongly makes nitride faster than silica in dilute HF, and Ge slower than Si in H₂O₂."], "members": [{"member": "Si(NH₂)₂(OH)–NHSiH₃", "ωB97M-V": 15.7, "PBE0-D3(BJ)": 15.8, "r²SCAN-D4": 9.2, "LC-ωPBE-D3(BJ)": 13.8, "CCSD(T)": 24.2, "ωB97M-V in C-PCM": 22.8}, {"member": "Si(OH)₃–NHSiH₃", "ωB97M-V": 56.0, "PBE0-D3(BJ)": 56.6, "r²SCAN-D4": 46.4, "LC-ωPBE-D3(BJ)": 58.7, "CCSD(T)": 65.6, "ωB97M-V in C-PCM": 59.2}], "agreement": {"margin": 4.0, "all methods": {"on_each_member's_sign": {"agree": 2, "disagree": 0}, "on_each_pair's_order": {"agree": 1, "disagree": 0}}, "PBE0-D3(BJ) against ωB97M-V": {"on_each_member's_sign": {"agree": 2, "disagree": 0}, "on_each_pair's_order": {"agree": 1, "disagree": 0}, "mean_difference": 0.35, "mean_absolute_difference_as_percent_of_the_mean_size": 1.0, "mean_absolute_difference_in_changes_between_members_as_percent_of_their_mean_size": 1.2}, "r²SCAN-D4 against ωB97M-V": {"on_each_member's_sign": {"agree": 2, "disagree": 0}, "on_each_pair's_order": {"agree": 1, "disagree": 0}, "mean_difference": -8.05, "mean_absolute_difference_as_percent_of_the_mean_size": 22.5, "mean_absolute_difference_in_changes_between_members_as_percent_of_their_mean_size": 7.7}, "LC-ωPBE-D3(BJ) against ωB97M-V": {"on_each_member's_sign": {"agree": 2, "disagree": 0}, "on_each_pair's_order": {"agree": 1, "disagree": 0}, "mean_difference": 0.4, "mean_absolute_difference_as_percent_of_the_mean_size": 6.4, "mean_absolute_difference_in_changes_between_members_as_percent_of_their_mean_size": 11.4}, "CCSD(T) against ωB97M-V": {"on_each_member's_sign": {"agree": 2, "disagree": 0}, "on_each_pair's_order": {"agree": 1, "disagree": 0}, "mean_difference": 9.05, "mean_absolute_difference_as_percent_of_the_mean_size": 25.2, "mean_absolute_difference_in_changes_between_members_as_percent_of_their_mean_size": 2.7}, "ωB97M-V in C-PCM against ωB97M-V": {"on_each_member's_sign": {"agree": 2, "disagree": 0}, "on_each_pair's_order": {"agree": 1, "disagree": 0}, "mean_difference": 5.15, "mean_absolute_difference_as_percent_of_the_mean_size": 14.4, "mean_absolute_difference_in_changes_between_members_as_percent_of_their_mean_size": 9.7}}}, {"quantity": "the free energy of the whole reaction with the neutral reagent, between separate molecules with no explicit water at 25 °C, in kJ/mol", "methods_and_checks": ["Each cluster is a free molecule, whose name gives the bond that breaks after a dash, or as atoms 1 and 2 of its SMILES, and one step's rate isn't a film's etch rate. The functionals' values are def2-TZVPD single points by PySCF 2.15.1, in SMD water unless another continuum is named, on B3LYP-D4's structures, which a learned potential proposed, and with B3LYP-D4's vibrations. Any CCSD(T) is Psi4 1.11's DLPNO, with MP2's correction to the basis limit and ωB97M-V's solvation. The separate reactants are the cluster alone, and the etchant with its waters, each at 1 mol/L but for water, which is pure.", "Against eight measured equilibria, ωB97M-V's net reactions are 28 kJ/mol (109%) too favourable for the four in which HF replaces a borate's OH, and 6 (47%) off on average for the rest.", "Against the NBS tables (Wagman et al., J. Phys. Chem. Ref. Data 11, Suppl. 2, 1982), ωB97M-V in SMD hydrates a lone HF 14 kJ/mol (43%) too weakly, and a water 4 kJ/mol (16%) too strongly, which by itself makes the side with HF too high."], "members": [{"member": "Si(NH₂)₂(OH)–NHSiH₃", "ωB97M-V": -82.7, "PBE0-D3(BJ)": -78.6, "r²SCAN-D4": -87.0, "LC-ωPBE-D3(BJ)": -78.6, "CCSD(T)": -80.7, "ωB97M-V in C-PCM": -83.0}, {"member": "Si(OH)₃–NHSiH₃", "ωB97M-V": -71.6, "PBE0-D3(BJ)": -68.0, "r²SCAN-D4": -76.7, "LC-ωPBE-D3(BJ)": -66.6, "CCSD(T)": -71.5, "ωB97M-V in C-PCM": -73.3}], "agreement": {"margin": 4.0, "all methods": {"on_each_member's_sign": {"agree": 2, "disagree": 0}, "on_each_pair's_order": {"agree": 1, "disagree": 0}}, "PBE0-D3(BJ) against ωB97M-V": {"on_each_member's_sign": {"agree": 2, "disagree": 0}, "on_each_pair's_order": {"agree": 1, "disagree": 0}, "mean_difference": 3.85, "mean_absolute_difference_as_percent_of_the_mean_size": 5.0, "mean_absolute_difference_in_changes_between_members_as_percent_of_their_mean_size": 4.5}, "r²SCAN-D4 against ωB97M-V": {"on_each_member's_sign": {"agree": 2, "disagree": 0}, "on_each_pair's_order": {"agree": 1, "disagree": 0}, "mean_difference": -4.7, "mean_absolute_difference_as_percent_of_the_mean_size": 6.1, "mean_absolute_difference_in_changes_between_members_as_percent_of_their_mean_size": 7.2}, "LC-ωPBE-D3(BJ) against ωB97M-V": {"on_each_member's_sign": {"agree": 2, "disagree": 0}, "on_each_pair's_order": {"agree": 1, "disagree": 0}, "mean_difference": 4.55, "mean_absolute_difference_as_percent_of_the_mean_size": 5.9, "mean_absolute_difference_in_changes_between_members_as_percent_of_their_mean_size": 8.1}, "CCSD(T) against ωB97M-V": {"on_each_member's_sign": {"agree": 2, "disagree": 0}, "on_each_pair's_order": {"agree": 1, "disagree": 0}, "mean_difference": 1.05, "mean_absolute_difference_as_percent_of_the_mean_size": 1.4, "mean_absolute_difference_in_changes_between_members_as_percent_of_their_mean_size": 17.1}, "ωB97M-V in C-PCM against ωB97M-V": {"on_each_member's_sign": {"agree": 2, "disagree": 0}, "on_each_pair's_order": {"agree": 1, "disagree": 0}, "mean_difference": -1.0, "mean_absolute_difference_as_percent_of_the_mean_size": 1.3, "mean_absolute_difference_in_changes_between_members_as_percent_of_their_mean_size": 12.6}}}]}